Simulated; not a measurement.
{"material": "amorphous Si₀.₉Y₀.₁O₁.₉₅ on monolayer WS₂", "family": "amorphous insulators on monolayer channels", "design": {"channel": "WS2", "host": "Si", "guest": "Y", "share": 0.1, "nitrogen": 0}, "what": "one periodic stack of amorphous Si₀.₉Y₀.₁O₁.₉₅ and monolayer WS₂, with two interfaces", "formula": "W12Y4H8O86S24Si38", "method": "A stack is periodic, with one perfect trigonal prismatic sheet of 12 formula units between the two faces of a film of the insulator. The film was melted and quenched alone by the learned potential PET-MAD, with every mass set to 25 u, and four hydrogens on each face, which extra anions balance (two H₂O in an oxide). Restraints kept it within 21 Å, the anions apart, and each hydrogen on an anion near its face. That potential, with D3's dispersion, laid the sheet on the film and set the stack's height. Then r²SCAN+rVV10 relaxed its atoms for up to about eight steps at Γ, and r²SCAN at one other k-point lined up the sheet and the film's middle by the potentials at their atoms. The insulator's edges are medians over 6 cells of the glass alone, which PET-MAD quenched and r²SCAN relaxed. They are from PBE0 with 1/ε∞ of exact exchange, in one snapshot of PET-MAD's zero-point and 300 K vibrations. The sheet is cut from the 2H crystal, as r²SCAN+rVV10 relaxes that. Its edges are the free sheet's in HSE06, each moved as spin–orbit coupling moves r²SCAN's. The code is our DFT code, but for the crystal, the spin–orbit shifts and the glass's ε∞, which are VASP's.", "check_against_measurements": {"summary": "This method failed its check, against 20 barriers for holes by photoemission on MoS₂ and WS₂ of one or more layers. A change of insulator was 1.31 eV off (root mean square), where 0.5 was allowed and predicting no change gives 1.28. The values were 1.0 eV off, and the worst, one each of TiO₂ and ZnO, 2.5 eV. Three changes of channel on silica were 0.95 eV off, against 0.57. Six conduction edges by internal photoemission were from 0.4 eV too low to 1.4 eV too high. These figures are from before hydrogen was tethered to the anions in the melt. The channel's gap, which the barrier for electrons subtracts, is unchecked, as are the density, the permittivity and the bonds.", "properties": {}}, "caveats": ["The barriers rest on the dipoles of the film's faces, which the potential and the assumed amount of hydrogen set, and the standard errors leave that out. The potential feels no long-range field, and nothing keeps a film unpolarised. So a stack's barriers are for the film's middle, between faces whose own can differ by 2 eV. An insulator that is grown on a sheet may meet it quite differently, and its screening of the sheet's gap isn't included.", "A stack has a gap if r²SCAN gives it over 0.3 eV at its one k-point. The others are averaged in, and the mean is unsound if they are the majority.", "By our own rule, a cell is partly crystallised if its cations' strongest Bragg peak is over half a perfect crystal's. Glassy ones have 0.15 to 0.4 of it, and some lie between.", "The hybrid's gaps of these glasses can miss those of real films by about 2 eV either way. Silica's is 9.9 eV against a measured 8.9 (Afanas'ev and Stesmans, 2000).", "The quick quench leaves defects in some films, such as molecules of water, or silicon with under four anions."], "against_photoemission": "This very pair wasn't compared. In the check's SiO₂ on monolayer WS₂, the barrier for holes is 0.97 eV above one group's measured value. In the check's SiO₂ on multilayer WS₂, the insulator's conduction edge over the channel's valence edge is 0.59 eV above one group's measured value, and the barrier for holes is 0.85 eV above one group's measured value. This design may miss by another amount.", "this_stack": {"electron_barrier_ev": 3.279, "hole_barrier_ev": 3.479, "r2scan_gap_at_one_k_point_ev": 2.461}, "mean_of_all_stacks": {"electron_barrier_ev": 2.53, "hole_barrier_ev": 4.235, "percent_with_a_gap": 100.0}, "partly_crystallised": false, "strongest_bragg_peak_of_the_cations": 0.247, "closest_pair_across_without_hydrogen": {"atoms": "S–O", "angstrom": 3.06}, "hydrogens_on_no_anion": 0, "oxygens_with_two_or_more_hydrogens": 0, "silicons_with_under_four_anions": 2, "quench_ps": 13.8, "structure_from_learned_potential": {"lattice_angstrom": [[10.97, 0.0, 0.0], [-5.485, 9.5, 0.0], [0.0, 0.0, 27.396]], "sites_fractional": [["W", 0.1739, 0.6801, 0.0648], ["S", 0.8409, 0.3477, 0.0082], ["S", 0.8382, 0.3442, 0.1204], ["W", 0.3394, 0.0131, 0.065], ["S", 0.007, 0.6804, 0.008], ["S", 0.0068, 0.6798, 0.1215], ["W", 0.1723, 0.18, 0.0652], ["S", 0.8396, 0.8461, 0.008], ["S", 0.8394, 0.8463, 0.1222], ["W", 0.3392, 0.513, 0.0649], ["S", 0.0057, 0.1794, 0.0079], ["S", 0.0056, 0.1803, 0.1221], ["W", 0.506, 0.8462, 0.0652], ["S", 0.1732, 0.5139, 0.0076], ["S", 0.1724, 0.5133, 0.1219], ["W", 0.5057, 0.346, 0.0645], ["S", 0.1717, 0.0133, 0.0084], ["S", 0.1727, 0.0129, 0.1221], ["W", 0.6723, 0.6796, 0.065], ["S", 0.3388, 0.3458, 0.0077], ["S", 0.3401, 0.3468, 0.1218], ["W", 0.8392, 0.0127, 0.0651], ["S", 0.5058, 0.6799, 0.0079], ["S", 0.5055, 0.6793, 0.1222], ["W", 0.6718, 0.1783, 0.0641], ["S", 0.3403, 0.8476, 0.0084], ["S", 0.3391, 0.8468, 0.1222], ["W", 0.8396, 0.5134, 0.0646], ["S", 0.5052, 0.1786, 0.0077], ["S", 0.5068, 0.1802, 0.1215], ["W", 0.0056, 0.8464, 0.065], ["S", 0.6731, 0.5133, 0.0077], ["S", 0.6726, 0.5122, 0.1216], ["W", 0.0074, 0.3466, 0.0647], ["S", 0.6725, 0.012, 0.0077], ["S", 0.6727, 0.0141, 0.1219], ["Y", 0.7014, 0.0975, 0.6321], ["Si", 0.9387, 0.8476, 0.4965], ["O", 0.6431, 0.4148, 0.6405], ["Si", 0.1077, 0.9701, 0.5824], ["O", 0.9515, 0.885, 0.7452], ["O", 0.0453, 0.405, 0.4487], ["O", 0.5425, 0.0913, 0.4071], ["Si", 0.0976, 0.0283, 0.7345], ["O", 0.2309, 0.3461, 0.8454], ["Si", 0.5094, 0.8854, 0.5396], ["O", 0.9656, 0.8631, 0.6108], ["Si", 0.0078, 0.1971, 0.6681], ["Y", 0.2528, 0.555, 0.4933], ["Si", 0.0999, 0.2488, 0.573], ["O", 0.1508, 0.1163, 0.7861], ["Si", 0.8418, 0.7103, 0.5921], ["O", 0.0962, 0.1329, 0.6942], ["O", 0.6905, 0.7104, 0.7669], ["O", 0.4385, 0.5108, 0.7916], ["O", 0.806, 0.6333, 0.6995], ["O", 0.8183, 0.7946, 0.3055], ["O", 0.5859, 0.717, 0.365], ["O", 0.4829, 0.9738, 0.5839], ["Si", 0.7047, 0.3806, 0.5091], ["Si", 0.2298, 0.9242, 0.3474], ["O", 0.3161, 0.6284, 0.8425], ["O", 0.2727, 0.8298, 0.3145], ["O", 0.8001, 0.4264, 0.8501], ["O", 0.4368, 0.0889, 0.76], ["O", 0.3536, 0.7271, 0.242], ["O", 0.4213, 0.2609, 0.4242], ["Si", 0.3597, 0.0072, 0.7097], ["O", 0.0982, 0.3142, 0.6256], ["O", 0.0599, 0.8501, 0.9076], ["O", 0.828, 0.0424, 0.3577], ["Y", 0.9743, 0.2028, 0.4052], ["O", 0.6086, 0.4502, 0.5144], ["O", 0.0127, 0.954, 0.2386], ["Si", 0.9368, 0.454, 0.4299], ["Si", 0.3289, 0.3423, 0.4101], ["O", 0.8973, 0.4635, 0.2166], ["O", 0.4977, 0.9475, 0.4869], ["O", 0.8178, 0.3212, 0.6462], ["O", 0.0888, 0.9395, 0.5239], ["Si", 0.1047, 0.1933, 0.827], ["Si", 0.6642, 0.5569, 0.6655], ["O", 0.4185, 0.7208, 0.5382], ["Si", 0.0121, 0.3423, 0.7643], ["O", 0.8379, 0.4594, 0.4724], ["Si", 0.6625, 0.7692, 0.311], ["O", 0.5741, 0.1402, 0.8399], ["O", 0.2284, 0.9415, 0.6029], ["O", 0.0663, 0.3152, 0.3337], ["O", 0.223, 0.3686, 0.5397], ["O", 0.8839, 0.5889, 0.6026], ["O", 0.6201, 0.9493, 0.6874], ["Si", 0.8207, 0.0464, 0.5121], ["O", 0.8401, 0.4528, 0.3076], ["O", 0.8278, 0.7309, 0.5339], ["O", 0.206, 0.8707, 0.4029], ["O", 0.5526, 0.9361, 0.7806], ["O", 0.7521, 0.217, 0.9085], ["O", 0.2032, 0.9813, 0.7124], ["O", 0.6067, 0.3138, 0.3555], ["O", 0.1708, 0.2158, 0.4097], ["O", 0.6861, 0.9611, 0.5486], ["O", 0.0798, 0.6286, 0.8327], ["O", 0.924, 0.4217, 0.7728], ["Si", 0.478, 0.1863, 0.3848], ["Si", 0.9535, 0.5487, 0.2673], ["O", 0.4445, 0.0909, 0.6594], ["O", 0.3904, 0.4289, 0.3591], ["O", 0.1068, 0.5711, 0.2799], ["Si", 0.7658, 0.0607, 0.3079], ["O", 0.8934, 0.1319, 0.2655], ["Si", 0.7495, 0.316, 0.34], ["Si", 0.8368, 0.7202, 0.7502], ["Si", 0.677, 0.2767, 0.872], ["O", 0.0628, 0.0903, 0.8752], ["Si", 0.5036, 0.8624, 0.7264], ["O", 0.8783, 0.0773, 0.6394], ["Si", 0.971, 0.8402, 0.2832], ["O", 0.5374, 0.6226, 0.2854], ["O", 0.9714, 0.2722, 0.7118], ["O", 0.708, 0.1705, 0.3115], ["O", 0.3594, 0.4494, 0.4549], ["Si", 0.5315, 0.6114, 0.7474], ["Si", 0.6049, 0.0928, 0.4607], ["O", 0.1657, 0.6946, 0.4771], ["O", 0.5317, 0.5227, 0.6998], ["O", 0.9658, 0.7009, 0.2624], ["O", 0.4586, 0.6994, 0.7311], ["Si", 0.2924, 0.4906, 0.8127], ["Y", 0.3935, 0.31, 0.5159], ["Si", 0.3948, 0.0538, 0.6018], ["O", 0.6534, 0.9033, 0.2879], ["O", 0.8805, 0.6411, 0.7899], ["O", 0.8398, 0.3267, 0.3898], ["Si", 0.0933, 0.7398, 0.4361], ["O", 0.9723, 0.7815, 0.4502], ["O", 0.9813, 0.2199, 0.8059], ["Si", 0.2403, 0.7218, 0.853], ["O", 0.1485, 0.1333, 0.5843], ["Si", 0.7815, 0.4191, 0.6148], ["O", 0.0071, 0.6012, 0.4002], ["O", 0.3561, 0.8583, 0.7115], ["O", 0.6964, 0.6681, 0.6208], ["O", 0.3537, 0.0876, 0.3476], ["O", 0.329, 0.8816, 0.8295], ["O", 0.7653, 0.1082, 0.4661], ["O", 0.2294, 0.7361, 0.9113], ["O", 0.8774, 0.9546, 0.4829], ["Si", 0.1386, 0.0075, 0.8961], ["Si", 0.9225, 0.5316, 0.8119], ["Si", 0.4472, 0.584, 0.3375], ["O", 0.7518, 0.3455, 0.5607], ["O", 0.1739, 0.2551, 0.2518], ["O", 0.5675, 0.3183, 0.8988], ["Si", 0.472, 0.0111, 0.8045], ["O", 0.3052, 0.0961, 0.8993], ["Si", 0.0475, 0.2378, 0.2851], ["O", 0.9508, 0.1745, 0.5406], ["O", 0.1794, 0.4553, 0.7691], ["O", 0.4245, 0.1812, 0.5674], ["O", 0.0905, 0.9185, 0.3241], ["O", 0.3215, 0.6198, 0.3333], ["Si", 0.2666, 0.6898, 0.2928], ["O", 0.6055, 0.2236, 0.4862], ["H", 0.9395, 0.5201, 0.1879], ["H", 0.149, 0.1707, 0.2328], ["H", 0.4546, 0.7808, 0.2444], ["H", 0.9529, 0.9222, 0.21], ["H", 0.3771, 0.1948, 0.8951], ["H", 0.1679, 0.7763, 0.9176], ["H", 0.6087, 0.4162, 0.9071], ["H", 0.8412, 0.2862, 0.9217]]}, "structure_after_r2scan": {"lattice_angstrom": [[10.97, 0.0, 0.0], [-5.485, 9.5, 0.0], [0.0, 0.0, 27.396]], "sites_fractional": [["W", 0.202, 0.672, 0.0701], ["S", 0.8696, 0.3393, 0.0135], ["S", 0.8676, 0.337, 0.1268], ["W", 0.3687, 0.0051, 0.0704], ["S", 0.0352, 0.6724, 0.013], ["S", 0.0355, 0.6717, 0.1277], ["W", 0.202, 0.1717, 0.0703], ["S", 0.8683, 0.8381, 0.0131], ["S", 0.8675, 0.8382, 0.1273], ["W", 0.3684, 0.5051, 0.0702], ["S", 0.0354, 0.1714, 0.0127], ["S", 0.035, 0.1718, 0.1272], ["W", 0.5353, 0.8386, 0.0702], ["S", 0.2024, 0.5059, 0.0126], ["S", 0.2019, 0.5053, 0.1274], ["W", 0.5351, 0.338, 0.0703], ["S", 0.2012, 0.0046, 0.0135], ["S", 0.2023, 0.0052, 0.1277], ["W", 0.7011, 0.6711, 0.0703], ["S", 0.3685, 0.3382, 0.0129], ["S", 0.3686, 0.3385, 0.1275], ["W", 0.8678, 0.005, 0.0701], ["S", 0.535, 0.6717, 0.0129], ["S", 0.5348, 0.6717, 0.1276], ["W", 0.7009, 0.1709, 0.0699], ["S", 0.369, 0.8389, 0.0131], ["S", 0.3687, 0.8384, 0.1276], ["W", 0.8685, 0.5056, 0.0703], ["S", 0.534, 0.1711, 0.0129], ["S", 0.5355, 0.1716, 0.1276], ["W", 0.0351, 0.8384, 0.0705], ["S", 0.7015, 0.5048, 0.0129], ["S", 0.7016, 0.5047, 0.1276], ["W", 0.0362, 0.3389, 0.07], ["S", 0.7014, 0.0047, 0.0126], ["S", 0.7015, 0.0052, 0.1275], ["Y", 0.6936, 0.1029, 0.6315], ["Si", 0.9268, 0.8478, 0.4952], ["O", 0.6392, 0.4141, 0.6396], ["Si", 0.0967, 0.9696, 0.5806], ["O", 0.9431, 0.8871, 0.743], ["O", 0.0368, 0.4086, 0.4457], ["O", 0.5298, 0.0928, 0.4066], ["Si", 0.0902, 0.0284, 0.7316], ["O", 0.2232, 0.3443, 0.8433], ["Si", 0.4984, 0.8863, 0.5389], ["O", 0.9542, 0.8629, 0.6091], ["Si", 0.9991, 0.1942, 0.6657], ["Y", 0.2414, 0.5587, 0.492], ["Si", 0.0872, 0.2492, 0.5704], ["O", 0.1435, 0.1223, 0.7816], ["Si", 0.831, 0.7097, 0.5901], ["O", 0.0886, 0.1268, 0.6886], ["O", 0.6853, 0.707, 0.7664], ["O", 0.4312, 0.5156, 0.7902], ["O", 0.8009, 0.6346, 0.6977], ["O", 0.8157, 0.7897, 0.2973], ["O", 0.6025, 0.7288, 0.362], ["O", 0.4732, 0.9761, 0.5831], ["Si", 0.6936, 0.3751, 0.5094], ["Si", 0.2283, 0.9278, 0.3459], ["O", 0.3051, 0.626, 0.8422], ["O", 0.306, 0.8576, 0.3164], ["O", 0.7819, 0.4229, 0.8446], ["O", 0.4285, 0.0855, 0.7606], ["O", 0.3014, 0.6819, 0.2474], ["O", 0.4174, 0.2685, 0.4256], ["Si", 0.3529, 0.0061, 0.7098], ["O", 0.089, 0.3127, 0.6236], ["O", 0.0522, 0.853, 0.9104], ["O", 0.832, 0.0511, 0.352], ["Y", 0.9751, 0.2159, 0.3981], ["O", 0.6014, 0.4486, 0.5159], ["O", 0.0167, 0.9501, 0.2335], ["Si", 0.9238, 0.4535, 0.4283], ["Si", 0.3302, 0.3543, 0.4103], ["O", 0.9667, 0.4512, 0.2309], ["O", 0.4847, 0.9446, 0.4857], ["O", 0.8189, 0.327, 0.6454], ["O", 0.0778, 0.9336, 0.5226], ["Si", 0.0956, 0.1929, 0.8243], ["Si", 0.6577, 0.5552, 0.6646], ["O", 0.4062, 0.7214, 0.5385], ["Si", 0.0048, 0.3422, 0.7625], ["O", 0.8236, 0.4517, 0.4715], ["Si", 0.6653, 0.7755, 0.3059], ["O", 0.5628, 0.1334, 0.8414], ["O", 0.2185, 0.9444, 0.6023], ["O", 0.0624, 0.328, 0.3264], ["O", 0.2097, 0.3702, 0.5373], ["O", 0.8761, 0.59, 0.5997], ["O", 0.6196, 0.9698, 0.6909], ["Si", 0.8094, 0.0486, 0.5098], ["O", 0.8188, 0.4497, 0.3035], ["O", 0.8147, 0.7306, 0.5322], ["O", 0.1939, 0.8687, 0.4008], ["O", 0.5377, 0.9271, 0.7829], ["O", 0.717, 0.24, 0.9156], ["O", 0.1958, 0.9782, 0.712], ["O", 0.5949, 0.3135, 0.3544], ["O", 0.171, 0.2315, 0.4073], ["O", 0.6752, 0.9625, 0.5467], ["O", 0.0658, 0.6191, 0.8352], ["O", 0.9182, 0.4232, 0.7699], ["Si", 0.4671, 0.1903, 0.3852], ["Si", 0.9599, 0.5513, 0.2739], ["O", 0.4355, 0.0913, 0.6594], ["O", 0.3997, 0.4417, 0.3601], ["O", 0.0949, 0.6032, 0.3085], ["Si", 0.7647, 0.0673, 0.3031], ["O", 0.8869, 0.1449, 0.2591], ["Si", 0.7363, 0.315, 0.3378], ["Si", 0.8325, 0.7214, 0.7483], ["Si", 0.6535, 0.2821, 0.8694], ["O", 0.0498, 0.0835, 0.8703], ["Si", 0.5003, 0.8672, 0.7267], ["O", 0.8675, 0.0769, 0.6368], ["Si", 0.9688, 0.831, 0.2758], ["O", 0.5271, 0.6304, 0.2837], ["O", 0.966, 0.2672, 0.7108], ["O", 0.6986, 0.1703, 0.3096], ["O", 0.3575, 0.4597, 0.4553], ["Si", 0.5269, 0.6124, 0.7459], ["Si", 0.5921, 0.0907, 0.4598], ["O", 0.1514, 0.6955, 0.4758], ["O", 0.5258, 0.519, 0.6995], ["O", 0.956, 0.6876, 0.2534], ["O", 0.4639, 0.7063, 0.7262], ["Si", 0.2834, 0.4902, 0.8116], ["Y", 0.3855, 0.3161, 0.5174], ["Si", 0.3851, 0.0561, 0.6018], ["O", 0.6571, 0.9094, 0.2832], ["O", 0.8825, 0.6464, 0.7874], ["O", 0.8307, 0.3284, 0.3868], ["Si", 0.0795, 0.7406, 0.4345], ["O", 0.9599, 0.7845, 0.448], ["O", 0.9725, 0.2221, 0.8049], ["Si", 0.2275, 0.7176, 0.8539], ["O", 0.1367, 0.1332, 0.5797], ["Si", 0.7782, 0.4212, 0.6137], ["O", 0.9881, 0.6012, 0.4], ["O", 0.351, 0.858, 0.7109], ["O", 0.6858, 0.6646, 0.6195], ["O", 0.3371, 0.0955, 0.3494], ["O", 0.3125, 0.8769, 0.8295], ["O", 0.7527, 0.1078, 0.4638], ["O", 0.2221, 0.7353, 0.9122], ["O", 0.8682, 0.9566, 0.4825], ["Si", 0.1281, 0.0059, 0.8933], ["Si", 0.9133, 0.5292, 0.8099], ["Si", 0.4552, 0.5971, 0.3392], ["O", 0.7447, 0.3414, 0.5605], ["O", 0.1682, 0.3119, 0.2388], ["O", 0.537, 0.3294, 0.8843], ["Si", 0.459, 0.0054, 0.8059], ["O", 0.2936, 0.1006, 0.898], ["Si", 0.038, 0.2714, 0.2737], ["O", 0.938, 0.1779, 0.5386], ["O", 0.1723, 0.4556, 0.7674], ["O", 0.4166, 0.1856, 0.5684], ["O", 0.0867, 0.8997, 0.3178], ["O", 0.3312, 0.636, 0.3423], ["Si", 0.2632, 0.6971, 0.3034], ["O", 0.5913, 0.2179, 0.4875], ["H", 0.0166, 0.5004, 0.2018], ["H", 0.1553, 0.2523, 0.2109], ["H", 0.3947, 0.6993, 0.2395], ["H", 0.9594, 0.9215, 0.2043], ["H", 0.3625, 0.1979, 0.8891], ["H", 0.1634, 0.778, 0.9192], ["H", 0.5636, 0.426, 0.8787], ["H", 0.7969, 0.3147, 0.932]]}, "definitions": "The barrier for holes is the channel's valence edge less the insulator's, and that for electrons is the insulator's conduction edge less the channel's. By our own rule, the glass's valence edge passes over one filled level for every 20 anions, which in oxides usually puts it 0.2 to 0.7 eV under the highest, and with nitrogen can put it further. Its conduction edge passes over up to as many empty levels that are spread over fewer than ten atoms.", "run_times": ["r²SCAN and HSE06 on the channel in our DFT code, 2 runs (3 to 12 atoms): 22 to 28 s each on 16 vCPUs (AMD EPYC, Intel Xeon).", "melt, quench and vibrations of the glass with PET-MAD, 6 runs (115 atoms): 2,351 to 2,452 s each on 4 vCPUs (AMD EPYC).", "r²SCAN relaxation of the glass in our DFT code, 6 runs (115 atoms): 103 to 440 s each on 16 vCPUs (AMD EPYC).", "levels of the glass in our DFT code, once with HSE06 and twice with dielectric-dependent PBE0, 6 runs (115 atoms): 226 to 365 s each on 16 vCPUs (AMD EPYC).", "melt and quench of the film with PET-MAD, 16 runs (136 atoms): 874 to 1,687 s each on 4 vCPUs (AMD EPYC, Intel Xeon).", "relaxation of the sheet on the film with PET-MAD and D3, 16 runs (172 atoms): 528 to 1,140 s each on 4 vCPUs (AMD EPYC).", "r²SCAN+rVV10 relaxation of the stack in our DFT code, 16 runs (172 atoms): 67 to 149 s each on 16 vCPUs (AMD EPYC, Intel Xeon)."]}